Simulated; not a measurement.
{"formula": "YCu9Ag2", "space_group": "R-3m", "property": "relaxed structure and formation energy", "method": {"name": "r²SCAN", "program": "dft", "known_error": "On alloys and other crystals with few anions or none in our tests, it missed measured formation enthalpies by 0.05 eV per atom and volumes by 1.5% on average. Its competing phases and elements may have used any of our builds. Put on one zero, their energies agreed within 0.13 meV per atom in nine of ten, but about one magnetic run in fifty ended in another state."}, "notes": ["A learned potential took the relaxation's first steps, and DFT finished it. No distortion of lower symmetry was looked for, except any that an order of spins or orbitals brings, so the crystal may be unstable against one.", "The hull is built from a list of measured and predicted phases of these elements, in the same method. Most of those were relaxed by a learned potential and then loosely by DFT, which in a few left the potential's cell as it was.", "In our tests the cohesive energies of 22 transition metals missed by 0.4 eV per atom on average, and a compound carries its elements' errors in proportion.", "The states at the Fermi level are averaged over about 0.1 eV.", "A label such as Cu1 counts that element's sites, in the structure's order.", "The formation energy is relative to hcp Y (ferromagnetic in r²SCAN, unlike the real metal; the moments lower that metal by about 40 meV per Y atom), fcc Cu and fcc Ag.", "Our list of phases has no other structure of this formula, so none was compared."], "values": {"formation_energy_eV_per_atom": -0.082, "energy_above_hull_meV_per_atom": 30, "cohesive_energy_eV_per_atom": 3.82, "band_gap_eV": 0.0, "states_at_fermi_level_per_eV_per_atom": 0.4, "unenhanced_sommerfeld_coefficient_mJ_per_K2_per_mol_of_atoms": 0.93, "density_g_per_cm3": 8.7, "volume_Å3_per_atom": 13.95, "magnetic_order": "none", "dimensions_of_bonding": 3, "is_polar": false, "nearest_neighbours_Å": {"Cu–Cu": 2.42, "Cu–Ag": 2.83, "Y–Cu": 2.86}, "neighbours": {"Y": "18 Cu (6 at 2.86 and 12 at 3.19 Å) and 2 Ag at 3.44 Å", "Cu1": "6 Cu at 2.42 Å and 6 Ag at 2.90 Å [icosahedron]", "Cu2": "9 Cu (3 at 2.46, 3 at 2.47 and 3 at 2.86 Å) and 3 Y at 2.86 Å", "Cu3": "7 Cu at 2.42 to 2.49 Å, 3 Ag (1 at 2.83 and 2 at 2.86 Å) and 2 Y at 3.19 Å [icosahedron]", "Ag": "12 Cu (3 at 2.83, 6 at 2.86 and 3 at 2.90 Å), 3 Ag at 3.03 Å and 1 Y at 3.44 Å"}, "lowest_mixture_of_other_formulas": [{"formula": "YCu4Ag", "space_group": "F-43m", "share_of_atoms": 0.5, "formation_energy_eV_per_atom": -0.223, "structure_is_by_analogy": true}, {"formula": "Cu", "share_of_atoms": 0.417}, {"formula": "Ag", "share_of_atoms": 0.083}], "energy_above_that_mixture_meV_per_atom": 30}, "structure": {"cell": {"a": 4.945, "c": 23.703}, "sites": [["Y", "3a", 0, 0, 0], ["Cu", "3b", 0, 0, 0.5], ["Cu", "6c", 0, 0, 0.3336], ["Cu", "18h", 0.1652, 0.8348, 0.2486], ["Ag", "6c", 0, 0, 0.145]], "relaxed_in": "r²SCAN", "before_relaxation": {"source": "a calculated one from the Alexandria database", "space_group": "R-3m", "cell": {"a": 4.996, "c": 24.121}, "sites": [["Y", "3a", 0, 0, 0], ["Cu", "3b", 0, 0, 0.5], ["Cu", "6c", 0, 0, 0.3334], ["Cu", "18h", 0.1653, 0.8347, 0.2487], ["Ag", "6c", 0, 0, 0.1445]]}}, "notes_on_the_results": {"notes": ["No lower state came from starting with parallel spins."]}, "run_times": {"relaxation_and_ground_state": ["The learned potential PET-MAD, first guess at the structure, which DFT may not use (12 atoms): 14 s on 4 vCPUs (AMD EPYC).", "r²SCAN single point, 5 runs (12 atoms): from 8 s (64 k-points, spin-polarised) to 18 s (500 k-points) on 4 vCPUs (AMD EPYC), summing to 68 s.", "r²SCAN relaxation, 2 runs (12 atoms): 14 s (256 k-points, 5 steps) and 16 s (500 k-points, 4 steps) on 16 vCPUs (AMD EPYC).", "r²SCAN single point with band energies (12 atoms, 256 k-points, bands at 150 k-points): 12 s on 16 vCPUs (AMD EPYC).", "Together these used 17 vCPU-minutes."]}}